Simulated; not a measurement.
{"pair": "Zr–Cd", "atomic_numbers": [40, 48], "series": ["Short-range repulsion between Zr and another atom", "Short-range repulsion between Cd and another atom"], "about": "The energy of two neutral atoms as they're pushed together, over that of the separate atoms in the same method. It sets how an ion scatters and slows in plasma etching, sputtering and implantation. Each value is that of the lowest electronic state found with the nuclei at rest. A real collision can be too fast to stay in that state, and can eject electrons, and in a solid the neighbours change the last few eV.", "method": "All-electron calculations in PySCF, spin-unrestricted, with scalar relativity (spin-free X2C), Gaussian nuclei, density fitting and no spin–orbit coupling. The basis is Dyall's uncontracted all-electron triple-zeta one, to which we added even-tempered diffuse functions, and d and f functions in its gaps. It has no counterpoise correction. Of the functionals, r²SCAN is the main one, and only ωB97M-V has a term for dispersion.", "search": "At each distance r²SCAN searched the spins and the numbers of filled σ, π, δ and φ orbitals, in the like double-zeta basis, with real orbitals and the symmetry C2v. It moved one electron at a time, tried the neighbouring distances' configurations and orbitals, and tried opposite spins on the two atoms. The other methods ranked up to twelve of its configurations within 2 eV of its lowest, in that basis. Its own lowest few and each of theirs were then run in the triple-zeta basis, where each method gives its lowest. They all start from r²SCAN's orbitals, so they can miss a state that it puts higher or lacks, as where Hartree–Fock would part the two spins further, or slide into another of the same symmetry. No solution's stability was tested, so one may be a saddle point, and too high. For each free atom, up to eight within 2 eV were run in every method. A d-block atom was also run from every high-spin filling of its s and d orbitals, and of their hybrids. Under about 100 eV, Hartree–Fock then made a like search of its own for the pair, and gives the lower of its two results. MP2 and CCSD(T) weren't run on that search's states.", "correlated_methods": "CCSD(T) is unrestricted MP2 in the triple-zeta basis, plus the difference between CCSD(T) and MP2 in the double-zeta one, without its highest empty orbitals. For the pair it's the lowest over the configurations that are lowest in r²SCAN, ωB97M-V or MP2. A run with an amplitude over 0.6 has broken down, and isn't counted, for the pair or for an atom. CCSD(T) also needs the same Hartree–Fock determinant in both bases. So under 100 eV it isn't given where a jump in the difference between their MP2 correlation energies suggests otherwise, as at about 0.2% of points. MP2 and CCSD(T) correlate the outer 32 of the 88 electrons, and are given only at distances where a gap still lies between those and the rest. In MP2 tests of four heavy pairs that freeze shallow shells, that raised the repulsion by up to 4% at 20 to 110 eV, and by up to 16% at a few eV.", "formulas": "ZBL, Kr–C and Molière aren't calculations of this pair. They're the general screened Coulomb formulas that simulators of sputtering and implantation use, with the last two on Firsov's screening length, as in SDTrimSP's manual (Mutzke et al., report IPP 2019-02).", "numerical_checks": "A sample of 89 pairs was searched again, about twice as widely. Atoms with open d shells are the hardest to search, and there is one such atom in 39 of those pairs, and two in 14. Of the sample's 1845 distances, the second search was over 0.05 eV lower at 5 (at worst by 0.08 eV, for Mg–La at 2.2 Å, or 4% of its energy of 2.11 eV), and the first at 4 (at worst by 0.12 eV, for Br–Zr at 2 Å, or 7.1% of its energy of -1.67 eV). At 24 test geometries of 12 pairs, a much finer grid, exact integrals on the same density, and dropping fewer nearly dependent functions each moved r²SCAN's repulsion by at most 0.004 eV, and at most 0.7%.", "lab_check": "This sort of pair hasn't been checked against measurements, which we have only for pairs of noble gases. Pairs of noble gases missed our check against 26 curves of 14 pairs, which were fitted to the scattering of fast beams between 1954 and 1974, and mostly come from one review (Leonas, Sov. Phys. Usp. 15, 266 (1973)). At the middles of those curves, from 0.4 to 78 eV, r²SCAN's closest approach is off by a mean 5.4% (the mark was 5%, the signed mean is +3.7% and the worst 13%), CCSD(T)'s by 5.4% and the ZBL formula's by 9.7%. In its changes between pairs, of a mean 0.61 Å, r²SCAN is off by 21% (the mark was a third), with the right sign in 219 of the 222 over 0.1 Å.", "doubts": ["CCSD(T) puts the free Zr atom's configuration that is lowest in r²SCAN 0.7 eV over another. So the two methods' curves end in unlike atoms, and r²SCAN's last few eV are less sure, as are the formulas' errors against them."], "free_atoms_in_r²SCAN": {"Zr": {"spin": 4, "highest_filled_level_eV": -3.19, "spin_in_other_methods": {"LDA": 2, "ωB97M-V": 2, "Hartree–Fock": 2, "MP2": 2, "CCSD(T)": 2}}, "Cd": {"spin": 0, "highest_filled_level_eV": -5.84}}, "energies_eV": [{"distance_Å": 0.3, "r²SCAN": 11273.7, "LDA": 11245.9, "PBE0": 11266.4, "ωB97M-V": 11272.8, "Hartree–Fock": 11286.1, "ZBL": 11581.8, "Kr–C": 10976.0, "Molière": 11685.3}, {"distance_Å": 0.35, "r²SCAN": 7742.6, "LDA": 7719.6, "PBE0": 7737.7, "ωB97M-V": 7743.3, "Hartree–Fock": 7757.9, "ZBL": 7748.2, "Kr–C": 7329.8, "Molière": 8167.5}, {"distance_Å": 0.4, "r²SCAN": 5373.5, "LDA": 5354.1, "PBE0": 5369.1, "ωB97M-V": 5373.0, "Hartree–Fock": 5385.4, "ZBL": 5365.7, "Kr–C": 5054.9, "Molière": 5886.2}, {"distance_Å": 0.45, "r²SCAN": 3801.9, "LDA": 3786.4, "PBE0": 3799.0, "ωB97M-V": 3802.0, "Hartree–Fock": 3812.2, "MP2": 3806.1, "CCSD(T)": 3807.3, "ZBL": 3819.8, "Kr–C": 3577.7, "Molière": 4335.5}, {"distance_Å": 0.5, "r²SCAN": 2782.9, "LDA": 2770.5, "PBE0": 2780.6, "ωB97M-V": 2783.4, "Hartree–Fock": 2790.8, "MP2": 2786.3, "CCSD(T)": 2787.4, "ZBL": 2781.0, "Kr–C": 2587.4, "Molière": 3244.8}, {"distance_Å": 0.6, "r²SCAN": 1599.5, "LDA": 1590.3, "PBE0": 1597.8, "ωB97M-V": 1600.1, "Hartree–Fock": 1606.3, "MP2": 1602.0, "CCSD(T)": 1603.1, "ZBL": 1553.3, "Kr–C": 1425.0, "Molière": 1880.2}, {"distance_Å": 0.7, "r²SCAN": 954.6, "LDA": 947.2, "PBE0": 953.2, "ωB97M-V": 955.2, "Hartree–Fock": 960.6, "MP2": 956.5, "CCSD(T)": 957.7, "ZBL": 914.4, "Kr–C": 827.5, "Molière": 1124.1}, {"distance_Å": 0.8, "r²SCAN": 567.0, "LDA": 561.4, "PBE0": 565.9, "ωB97M-V": 567.6, "Hartree–Fock": 571.4, "MP2": 567.9, "CCSD(T)": 569.1, "ZBL": 559.7, "Kr–C": 499.5, "Molière": 686.8}, {"distance_Å": 0.9, "r²SCAN": 342.9, "LDA": 338.8, "PBE0": 342.2, "ωB97M-V": 343.5, "Hartree–Fock": 346.2, "MP2": 343.3, "CCSD(T)": 344.4, "ZBL": 353.3, "Kr–C": 310.2, "Molière": 426.5}, {"distance_Å": 1.0, "r²SCAN": 214.8, "LDA": 211.5, "PBE0": 214.2, "ωB97M-V": 215.2, "Hartree–Fock": 217.5, "MP2": 214.8, "CCSD(T)": 215.9, "ZBL": 228.8, "Kr–C": 196.8, "Molière": 268.1}, {"distance_Å": 1.1, "r²SCAN": 138.8, "LDA": 136.0, "PBE0": 138.4, "ωB97M-V": 139.2, "Hartree–Fock": 141.4, "MP2": 138.7, "CCSD(T)": 139.8, "ZBL": 151.4, "Kr–C": 126.9, "Molière": 170.3}, {"distance_Å": 1.2, "r²SCAN": 91.84, "LDA": 89.35, "PBE0": 91.52, "ωB97M-V": 92.21, "Hartree–Fock": 94.45, "MP2": 91.61, "CCSD(T)": 92.71, "ZBL": 102.2, "Kr–C": 82.77, "Molière": 109.1}, {"distance_Å": 1.3, "r²SCAN": 61.74, "LDA": 59.45, "PBE0": 61.49, "ωB97M-V": 62.08, "Hartree–Fock": 64.4, "MP2": 61.48, "CCSD(T)": 62.57, "ZBL": 70.26, "Kr–C": 54.53, "Molière": 70.33}, {"distance_Å": 1.4, "r²SCAN": 42.01, "LDA": 39.9, "PBE0": 41.83, "ωB97M-V": 42.35, "Hartree–Fock": 44.7, "MP2": 41.78, "CCSD(T)": 42.81, "ZBL": 49.09, "Kr–C": 36.2, "Molière": 45.63}, {"distance_Å": 1.5, "r²SCAN": 28.89, "LDA": 26.97, "PBE0": 28.78, "ωB97M-V": 29.25, "Hartree–Fock": 31.56, "MP2": 28.72, "CCSD(T)": 29.69, "ZBL": 34.81, "Kr–C": 24.18, "Molière": 29.75}, {"distance_Å": 1.6, "r²SCAN": 19.83, "LDA": 18.2, "PBE0": 19.93, "ωB97M-V": 20.46, "Hartree–Fock": 22.46, "MP2": 19.78, "CCSD(T)": 20.65, "ZBL": 25.03, "Kr–C": 16.24, "Molière": 19.49}, {"distance_Å": 1.8, "r²SCAN": 9.282, "LDA": 8.005, "PBE0": 9.431, "ωB97M-V": 9.976, "Hartree–Fock": 11.56, "MP2": 9.471, "CCSD(T)": 10.1, "ZBL": 13.4, "Kr–C": 7.416, "Molière": 8.456}, {"distance_Å": 2.0, "r²SCAN": 4.126, "LDA": 3.119, "PBE0": 4.264, "ωB97M-V": 4.801, "Hartree–Fock": 6.008, "MP2": 4.417, "CCSD(T)": 4.896, "ZBL": 7.462, "Kr–C": 3.432, "Molière": 3.715}, {"distance_Å": 2.2, "r²SCAN": 1.546, "LDA": 0.751, "PBE0": 1.659, "ωB97M-V": 2.182, "Hartree–Fock": 3.069, "MP2": 1.885, "CCSD(T)": 2.26, "ZBL": 4.285, "Kr–C": 1.605, "Molière": 1.648}, {"distance_Å": 2.4, "r²SCAN": 0.275, "LDA": -0.345, "PBE0": 0.37, "ωB97M-V": 0.883, "Hartree–Fock": 1.506, "MP2": 0.669, "CCSD(T)": 0.965, "ZBL": 2.518, "Kr–C": 0.757, "Molière": 0.738}, {"distance_Å": 2.6, "r²SCAN": -0.306, "LDA": -0.782, "PBE0": -0.224, "ωB97M-V": 0.286, "Hartree–Fock": 0.699, "MP2": 0.142, "CCSD(T)": 0.388, "ZBL": 1.507, "Kr–C": 0.359, "Molière": 0.332}, {"distance_Å": 2.8, "r²SCAN": -0.526, "LDA": -0.883, "PBE0": -0.452, "ωB97M-V": 0.04, "Hartree–Fock": 0.302, "MP2": -0.044, "CCSD(T)": 0.057, "ZBL": 0.913, "Kr–C": 0.172, "Molière": 0.151}], "closest_approach": {"about": "The turning point of a head-on collision with that energy in the centre-of-mass frame, by interpolating each method's energies.", "values": [{"energy_eV": 1, "distance_Å": {"r²SCAN": 2.269, "LDA": 2.17, "PBE0": 2.284, "ωB97M-V": 2.375, "Hartree–Fock": 2.509, "MP2": 2.328, "CCSD(T)": 2.392, "ZBL": 2.763, "Kr–C": 2.326, "Molière": 2.324}, "formulas'_errors_in_%_of_r²SCAN's_distance": {"ZBL": 21.8, "Kr–C": 2.5, "Molière": 2.4}, "of_the_methods_but_Hartree–Fock": {"spread_in_%_of_r²SCAN's_distance": 9.8, "against_ZBL": "all stop the atoms closer together"}}, {"energy_eV": 3, "distance_Å": {"r²SCAN": 2.071, "LDA": 2.007, "PBE0": 2.08, "ωB97M-V": 2.122, "Hartree–Fock": 2.207, "MP2": 2.094, "CCSD(T)": 2.129, "ZBL": 2.333, "Kr–C": 2.035, "Molière": 2.052}, "formulas'_errors_in_%_of_r²SCAN's_distance": {"ZBL": 12.7, "Kr–C": -1.7, "Molière": -0.9}, "of_the_methods_but_Hartree–Fock": {"spread_in_%_of_r²SCAN's_distance": 5.9, "against_ZBL": "all stop the atoms closer together"}}, {"energy_eV": 10, "distance_Å": {"r²SCAN": 1.781, "LDA": 1.747, "PBE0": 1.785, "ωB97M-V": 1.799, "Hartree–Fock": 1.844, "MP2": 1.785, "CCSD(T)": 1.803, "ZBL": 1.899, "Kr–C": 1.723, "Molière": 1.76}, "formulas'_errors_in_%_of_r²SCAN's_distance": {"ZBL": 6.6, "Kr–C": -3.2, "Molière": -1.2}, "of_the_methods_but_Hartree–Fock": {"spread_in_%_of_r²SCAN's_distance": 3.1, "against_ZBL": "all stop the atoms closer together"}}, {"energy_eV": 30, "distance_Å": {"r²SCAN": 1.49, "LDA": 1.473, "PBE0": 1.489, "ωB97M-V": 1.493, "Hartree–Fock": 1.515, "MP2": 1.488, "CCSD(T)": 1.497, "ZBL": 1.545, "Kr–C": 1.446, "Molière": 1.498}, "formulas'_errors_in_%_of_r²SCAN's_distance": {"ZBL": 3.7, "Kr–C": -2.9, "Molière": 0.5}, "of_the_methods_but_Hartree–Fock": {"spread_in_%_of_r²SCAN's_distance": 1.6, "against_ZBL": "all stop the atoms closer together"}}, {"energy_eV": 100, "distance_Å": {"r²SCAN": 1.179, "LDA": 1.173, "PBE0": 1.178, "ωB97M-V": 1.18, "Hartree–Fock": 1.186, "MP2": 1.179, "CCSD(T)": 1.181, "ZBL": 1.206, "Kr–C": 1.155, "Molière": 1.22}, "formulas'_errors_in_%_of_r²SCAN's_distance": {"ZBL": 2.3, "Kr–C": -2.0, "Molière": 3.4}, "of_the_methods_but_Hartree–Fock": {"spread_in_%_of_r²SCAN's_distance": 0.7, "against_ZBL": "all stop the atoms closer together"}}, {"energy_eV": 300, "distance_Å": {"r²SCAN": 0.928, "LDA": 0.925, "PBE0": 0.927, "ωB97M-V": 0.928, "Hartree–Fock": 0.93, "MP2": 0.928, "CCSD(T)": 0.929, "ZBL": 0.937, "Kr–C": 0.907, "Molière": 0.976}, "formulas'_errors_in_%_of_r²SCAN's_distance": {"ZBL": 1.0, "Kr–C": -2.2, "Molière": 5.1}, "of_the_methods_but_Hartree–Fock": {"spread_in_%_of_r²SCAN's_distance": 0.4, "against_ZBL": "all stop the atoms closer together"}}, {"energy_eV": 1000, "distance_Å": {"r²SCAN": 0.691, "LDA": 0.69, "PBE0": 0.691, "ωB97M-V": 0.691, "Hartree–Fock": 0.692, "MP2": 0.691, "CCSD(T)": 0.692, "ZBL": 0.683, "Kr–C": 0.664, "Molière": 0.723}, "formulas'_errors_in_%_of_r²SCAN's_distance": {"ZBL": -1.2, "Kr–C": -3.9, "Molière": 4.7}, "of_the_methods_but_Hartree–Fock": {"spread_in_%_of_r²SCAN's_distance": 0.3, "against_ZBL": "all stop the atoms farther apart"}}, {"energy_eV": 3000, "distance_Å": {"r²SCAN": 0.4876, "LDA": 0.4869, "PBE0": 0.4874, "ωB97M-V": 0.4876, "Hartree–Fock": 0.488, "MP2": 0.4878, "CCSD(T)": 0.4878, "ZBL": 0.4878, "Kr–C": 0.4768, "Molière": 0.514}, "formulas'_errors_in_%_of_r²SCAN's_distance": {"ZBL": 0.0, "Kr–C": -2.2, "Molière": 5.4}, "of_the_methods_but_Hartree–Fock": {"spread_in_%_of_r²SCAN's_distance": 0.2, "against_ZBL": "they disagree on the sign"}}]}, "momentum_transfer_cross_section": {"about": "The classical scattering integral of 1 − cos θ over the impact area, at that energy in the centre-of-mass frame, by our own quadrature. A calculated curve counts only where it's positive, so the pair's attraction is left out. The nuclear stopping is the energy that the moving atom loses to one at rest, integrated over the impact area, and so is that area times half its loss in a head-on collision. It's for the elements' mean masses, and leaves out electronic stopping.", "values": [{"energy_eV": 100, "area_Å²": {"r²SCAN": 5.06, "LDA": 4.99, "PBE0": 5.05, "ωB97M-V": 5.05, "Hartree–Fock": 5.13, "MP2": 5.04, "CCSD(T)": 5.07, "ZBL": 5.29, "Kr–C": 4.81, "Molière": 5.29}, "formulas'_errors_in_%_of_r²SCAN's_area": {"ZBL": 4.7, "Kr–C": -4.9, "Molière": 4.5}, "nuclear_stopping": {"Zr on Cd": {"energy_in_the_laboratory_eV": 181, "eV_Å²": {"r²SCAN": 453.0, "ZBL": 474.0}}, "Cd on Zr": {"energy_in_the_laboratory_eV": 223, "eV_Å²": {"r²SCAN": 558.0, "ZBL": 584.0}}}}, {"energy_eV": 300, "area_Å²": {"r²SCAN": 3.18, "LDA": 3.16, "PBE0": 3.17, "ωB97M-V": 3.18, "Hartree–Fock": 3.19, "MP2": 3.17, "CCSD(T)": 3.18, "ZBL": 3.27, "Kr–C": 3.05, "Molière": 3.48}, "formulas'_errors_in_%_of_r²SCAN's_area": {"ZBL": 2.9, "Kr–C": -3.9, "Molière": 9.6}, "nuclear_stopping": {"Zr on Cd": {"energy_in_the_laboratory_eV": 543, "eV_Å²": {"r²SCAN": 854.0, "ZBL": 878.0}}, "Cd on Zr": {"energy_in_the_laboratory_eV": 670, "eV_Å²": {"r²SCAN": 1050.0, "ZBL": 1080.0}}}}, {"energy_eV": 1000, "area_Å²": {"r²SCAN": 1.81, "LDA": 1.81, "PBE0": 1.81, "ωB97M-V": 1.81, "Hartree–Fock": 1.82, "MP2": 1.82, "CCSD(T)": 1.82, "ZBL": 1.79, "Kr–C": 1.7, "Molière": 2.0}, "formulas'_errors_in_%_of_r²SCAN's_area": {"ZBL": -1.0, "Kr–C": -6.4, "Molière": 10.4}, "nuclear_stopping": {"Zr on Cd": {"energy_in_the_laboratory_eV": 1812, "eV_Å²": {"r²SCAN": 1620.0, "ZBL": 1610.0}}, "Cd on Zr": {"energy_in_the_laboratory_eV": 2232, "eV_Å²": {"r²SCAN": 2000.0, "ZBL": 1980.0}}}}, {"energy_eV": 3000, "area_Å²": {"r²SCAN": 0.969, "LDA": 0.966, "PBE0": 0.968, "ωB97M-V": 0.969, "Hartree–Fock": 0.971, "MP2": 0.97, "CCSD(T)": 0.97, "ZBL": 0.955, "Kr–C": 0.91, "Molière": 1.07}, "formulas'_errors_in_%_of_r²SCAN's_area": {"ZBL": -1.5, "Kr–C": -6.1, "Molière": 10.9}, "nuclear_stopping": {"Zr on Cd": {"energy_in_the_laboratory_eV": 5435, "eV_Å²": {"r²SCAN": 2600.0, "ZBL": 2570.0}}, "Cd on Zr": {"energy_in_the_laboratory_eV": 6697, "eV_Å²": {"r²SCAN": 3210.0, "ZBL": 3160.0}}}}]}, "electronic_states": {"about": "In r²SCAN. The screening is the energy as a share of the bare nuclei's repulsion. The spin is the excess of electrons with one spin over those with the other, or 2S. Where S² is well over S(S + 1), the determinant mixes several spin states, and its spin needn't be the true ground state's. Other methods' spins are given where their lowest configuration's differs. A dipole is positive if the second atom's end is. The next configuration's energy is over the lowest's, and is given only where one that was run lies within 1 eV. It has to differ in its numbers of σ, π, δ or φ electrons, or of doubly filled orbitals.", "values": [{"distance_Å": 0.3, "screening": 0.122, "electrons": "32 σ, 40 π, 12 δ, 4 φ", "spin": 0, "S²": 0.0, "highest_filled_level_eV": -5.04, "dipole_D": -1.62, "next_configuration_eV": 0.12, "starts_tried": 25}, {"distance_Å": 0.35, "screening": 0.098, "electrons": "33 σ, 38 π, 13 δ, 4 φ", "spin": 4, "S²": 6.01, "highest_filled_level_eV": -4.19, "dipole_D": -2.86, "next_configuration_eV": 0.96, "starts_tried": 22}, {"distance_Å": 0.4, "screening": 0.0777, "electrons": "36 σ, 36 π, 12 δ, 4 φ", "spin": 0, "S²": 0.0, "highest_filled_level_eV": -4.19, "dipole_D": -0.36, "spin_in_other_methods": {"Hartree–Fock": 4}, "next_configuration_eV": 0.44, "starts_tried": 21}, {"distance_Å": 0.45, "screening": 0.0619, "electrons": "36 σ, 36 π, 13 δ, 3 φ", "spin": 2, "S²": 2.08, "highest_filled_level_eV": -3.78, "dipole_D": -1.32, "spin_in_other_methods": {"Hartree–Fock": 4, "MP2": 4}, "next_configuration_eV": 0.56, "starts_tried": 38}, {"distance_Å": 0.5, "screening": 0.0503, "electrons": "35 σ, 38 π, 14 δ, 1 φ", "spin": 6, "S²": 12.0, "highest_filled_level_eV": -4.13, "dipole_D": -2.69, "spin_in_other_methods": {"LDA": 4, "PBE0": 4, "ωB97M-V": 4, "MP2": 4, "CCSD(T)": 4}, "next_configuration_eV": 0.07, "starts_tried": 27}, {"distance_Å": 0.6, "screening": 0.0347, "electrons": "36 σ, 38 π, 14 δ", "spin": 4, "S²": 6.02, "highest_filled_level_eV": -4.02, "dipole_D": -4.83, "next_configuration_eV": 0.88, "starts_tried": 21}, {"distance_Å": 0.7, "screening": 0.0242, "electrons": "36 σ, 38 π, 14 δ", "spin": 4, "S²": 6.02, "highest_filled_level_eV": -3.71, "dipole_D": -4.66, "next_configuration_eV": 0.75, "starts_tried": 25}, {"distance_Å": 0.8, "screening": 0.0164, "electrons": "36 σ, 38 π, 14 δ", "spin": 4, "S²": 6.03, "highest_filled_level_eV": -3.12, "dipole_D": -4.01, "next_configuration_eV": 0.41, "starts_tried": 24}, {"distance_Å": 0.9, "screening": 0.0112, "electrons": "36 σ, 38 π, 14 δ", "spin": 4, "S²": 6.03, "highest_filled_level_eV": -3.23, "dipole_D": -4.29, "next_configuration_eV": 0.62, "starts_tried": 23}, {"distance_Å": 1.0, "screening": 0.00777, "electrons": "36 σ, 38 π, 14 δ", "spin": 4, "S²": 6.03, "highest_filled_level_eV": -3.52, "dipole_D": -4.84, "next_configuration_eV": 0.85, "starts_tried": 23}, {"distance_Å": 1.1, "screening": 0.00552, "electrons": "36 σ, 38 π, 14 δ", "spin": 4, "S²": 6.03, "highest_filled_level_eV": -3.76, "dipole_D": -5.36, "next_configuration_eV": 0.9, "starts_tried": 18}, {"distance_Å": 1.2, "screening": 0.00399, "electrons": "36 σ, 38 π, 14 δ", "spin": 4, "S²": 6.03, "highest_filled_level_eV": -3.87, "dipole_D": -5.73, "next_configuration_eV": 0.81, "starts_tried": 18}, {"distance_Å": 1.3, "screening": 0.0029, "electrons": "36 σ, 38 π, 14 δ", "spin": 4, "S²": 6.03, "highest_filled_level_eV": -3.82, "dipole_D": -5.88, "next_configuration_eV": 0.61, "starts_tried": 18}, {"distance_Å": 1.4, "screening": 0.00213, "electrons": "36 σ, 38 π, 14 δ", "spin": 4, "S²": 6.03, "highest_filled_level_eV": -3.63, "dipole_D": -5.78, "next_configuration_eV": 0.33, "starts_tried": 23}, {"distance_Å": 1.5, "screening": 0.00157, "electrons": "36 σ, 38 π, 14 δ", "spin": 4, "S²": 6.03, "highest_filled_level_eV": -3.37, "dipole_D": -5.47, "next_configuration_eV": 0.03, "starts_tried": 25}, {"distance_Å": 1.6, "screening": 0.00115, "electrons": "37 σ, 38 π, 13 δ", "spin": 4, "S²": 6.01, "highest_filled_level_eV": -3.98, "dipole_D": -2.67, "next_configuration_eV": 0.25, "starts_tried": 23}, {"distance_Å": 1.8, "screening": 0.000604, "electrons": "37 σ, 38 π, 13 δ", "spin": 4, "S²": 6.01, "highest_filled_level_eV": -3.9, "dipole_D": -2.23, "next_configuration_eV": 0.73, "starts_tried": 22}, {"distance_Å": 2.0, "screening": 0.000298, "electrons": "37 σ, 38 π, 13 δ", "spin": 4, "S²": 6.01, "highest_filled_level_eV": -3.87, "dipole_D": -1.68, "next_configuration_eV": 0.79, "starts_tried": 17}, {"distance_Å": 2.2, "screening": 0.000123, "electrons": "37 σ, 38 π, 13 δ", "spin": 4, "S²": 6.01, "highest_filled_level_eV": -3.79, "dipole_D": -1.15, "next_configuration_eV": 0.65, "starts_tried": 17}, {"distance_Å": 2.4, "screening": 2.39e-05, "electrons": "37 σ, 38 π, 13 δ", "spin": 4, "S²": 6.01, "highest_filled_level_eV": -3.69, "dipole_D": -0.81, "next_configuration_eV": 0.44, "starts_tried": 19}, {"distance_Å": 2.6, "screening": -2.88e-05, "electrons": "37 σ, 38 π, 13 δ", "spin": 4, "S²": 6.01, "highest_filled_level_eV": -3.61, "dipole_D": -0.66, "next_configuration_eV": 0.29, "starts_tried": 22}, {"distance_Å": 2.8, "screening": -5.33e-05, "electrons": "37 σ, 38 π, 13 δ", "spin": 4, "S²": 6.01, "highest_filled_level_eV": -3.54, "dipole_D": -0.6, "spin_in_other_methods": {"ωB97M-V": 2, "CCSD(T)": 2}, "next_configuration_eV": 0.18, "starts_tried": 22}]}, "convergence_with_the_basis": [{"distance_Å": 0.5, "r²SCAN_eV": {"double_zeta": 2802.3, "triple_zeta": 2782.9, "quadruple_zeta": 2774.0}, "triple_over_quadruple_in_%": 0.3}, {"distance_Å": 0.9, "r²SCAN_eV": {"double_zeta": 345.8, "triple_zeta": 342.9, "quadruple_zeta": 341.7}, "triple_over_quadruple_in_%": 0.4}, {"distance_Å": 1.5, "r²SCAN_eV": {"double_zeta": 29.24, "triple_zeta": 28.89, "quadruple_zeta": 28.73}, "triple_over_quadruple_in_%": 0.6}, {"distance_Å": 2.0, "r²SCAN_eV": {"double_zeta": 4.16, "triple_zeta": 4.126, "quadruple_zeta": 4.111}, "triple_over_quadruple_in_%": 0.4}], "against_VASP": {"about": "How close VASP's PAW files can come. These are other runs than those above: r²SCAN without spin and with Fermi smearing of 0.3 eV, for the pair and its atoms, so that both codes treat spin and occupations alike. The values are free energies. VASP had its PBE-made files, a cubic box of 11 Å and the stated cutoff. Its error is against PySCF with all electrons, and includes those of its frozen cores, its overlapping spheres, its cutoff and its box, and that of PySCF's basis. The box's reached 3.5% in tests with Cs, at 3 eV. VASP's error is given as a percentage only where the all-electron repulsion is over 3 eV. A null is a run that didn't converge or finish, as VASP's may not where its spheres overlap far.", "values": [{"distance_Å": 1.0, "all_electrons_eV": 214.5, "VASP_eV": {"Zr_sv and Cd at 400 eV": 175.4, "Zr_sv_GW and Cd_sv_GW at 900 eV": 232.2}, "error_in_%": {"Zr_sv and Cd at 400 eV": -18.2, "Zr_sv_GW and Cd_sv_GW at 900 eV": 8.3}}, {"distance_Å": 1.1, "all_electrons_eV": 138.7, "VASP_eV": {"Zr_sv and Cd at 400 eV": 117.1, "Zr_sv_GW and Cd_sv_GW at 900 eV": 147.1}, "error_in_%": {"Zr_sv and Cd at 400 eV": -15.5, "Zr_sv_GW and Cd_sv_GW at 900 eV": 6.1}}, {"distance_Å": 1.2, "all_electrons_eV": 91.71, "VASP_eV": {"Zr_sv and Cd at 400 eV": 83.61, "Zr_sv_GW and Cd_sv_GW at 900 eV": 95.26}, "error_in_%": {"Zr_sv and Cd at 400 eV": -8.8, "Zr_sv_GW and Cd_sv_GW at 900 eV": 3.9}}, {"distance_Å": 1.3, "all_electrons_eV": 61.54, "VASP_eV": {"Zr_sv and Cd at 400 eV": 60.57, "Zr_sv_GW and Cd_sv_GW at 900 eV": 62.93}, "error_in_%": {"Zr_sv and Cd at 400 eV": -1.6, "Zr_sv_GW and Cd_sv_GW at 900 eV": 2.3}}, {"distance_Å": 1.4, "all_electrons_eV": 41.69, "VASP_eV": {"Zr_sv and Cd at 400 eV": 42.78, "Zr_sv_GW and Cd_sv_GW at 900 eV": 42.16}, "error_in_%": {"Zr_sv and Cd at 400 eV": 2.6, "Zr_sv_GW and Cd_sv_GW at 900 eV": 1.1}}, {"distance_Å": 1.5, "all_electrons_eV": 28.42, "VASP_eV": {"Zr_sv and Cd at 400 eV": 29.81, "Zr_sv_GW and Cd_sv_GW at 900 eV": 28.54}, "error_in_%": {"Zr_sv and Cd at 400 eV": 4.9, "Zr_sv_GW and Cd_sv_GW at 900 eV": 0.4}}, {"distance_Å": 1.6, "all_electrons_eV": 19.42, "VASP_eV": {"Zr_sv and Cd at 400 eV": 20.66, "Zr_sv_GW and Cd_sv_GW at 900 eV": 19.43}, "error_in_%": {"Zr_sv and Cd at 400 eV": 6.4, "Zr_sv_GW and Cd_sv_GW at 900 eV": 0.1}}, {"distance_Å": 1.8, "all_electrons_eV": 8.993, "VASP_eV": {"Zr_sv and Cd at 400 eV": 9.651, "Zr_sv_GW and Cd_sv_GW at 900 eV": 8.983}, "error_in_%": {"Zr_sv and Cd at 400 eV": 7.3, "Zr_sv_GW and Cd_sv_GW at 900 eV": -0.1}}, {"distance_Å": 2.0, "all_electrons_eV": 3.935, "VASP_eV": {"Zr_sv and Cd at 400 eV": 4.183, "Zr_sv_GW and Cd_sv_GW at 900 eV": 3.934}, "error_in_%": {"Zr_sv and Cd at 400 eV": 6.3, "Zr_sv_GW and Cd_sv_GW at 900 eV": 0.0}}, {"distance_Å": 2.2, "all_electrons_eV": 1.454, "VASP_eV": {"Zr_sv and Cd at 400 eV": 1.545, "Zr_sv_GW and Cd_sv_GW at 900 eV": 1.461}}, {"distance_Å": 2.4, "all_electrons_eV": 0.263, "VASP_eV": {"Zr_sv and Cd at 400 eV": 0.306, "Zr_sv_GW and Cd_sv_GW at 900 eV": 0.278}}]}, "run_times": ["a free atom's levels in PySCF, in r²SCAN and then Hartree–Fock, to choose its frozen core, 2 runs (1 atoms): 3 to 7 s each on 16 vCPUs (AMD EPYC).", "all-electron runs of a free atom in PySCF: a search of its configurations in r²SCAN, and then LDA, PBE0, ωB97M-V, Hartree–Fock, MP2 and CCSD(T), 2 runs (1 atoms): 22 to 171 s each on 16 vCPUs (AMD EPYC, Intel Xeon).", "all-electron runs of the pair at each distance in PySCF: a search of its configurations in r²SCAN, and then LDA, PBE0, ωB97M-V, Hartree–Fock, MP2 and CCSD(T) (2 atoms): 9,761 s on 32 vCPUs (AMD EPYC).", "a search of the pair's configurations, in all-electron Hartree–Fock in PySCF (2 atoms): 5,253 s on 16 vCPUs (AMD EPYC).", "all-electron runs of a free atom in PySCF, from each high-spin filling of its s and d orbitals: r²SCAN, LDA, PBE0, ωB97M-V, Hartree–Fock, MP2 and CCSD(T) (1 atoms): 260 s on 16 vCPUs (AMD EPYC).", "all-electron r²SCAN single points without spin in PySCF, of the pair and its atoms (2 atoms): 209 s on 16 vCPUs (AMD EPYC)."]}